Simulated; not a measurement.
{"formula": "LiErSe2", "space_group": "R-3m", "property": "orbital make-up of the electronic states", "method": {"name": "r²SCAN, with Löwdin's projections of the states", "program": "our DFT code", "known_error": "In our tests on 61 crystals, our DFT code and VASP agreed within 0.05 eV on a centre and 1 point on a share nine times in ten, but another choice of orbitals often changes a share by 10 to 60% of itself, and typically moves a centre by 0.1 eV, or by 0.3 for an early metal's d and 0.7 for a metal's p."}, "notes": ["Our DFT code projects the states on free atoms' orbitals, made orthogonal by Löwdin's method, and our own script averages over energy, so counts and shares are approximate.", "A shell's centre is the mean energy of the middle 80% of its filled states, over all its element's atoms, and its marks are the means around their 10% and 90% points. Its count includes its share of the bonds, so a formally empty shell has one too.", "Energies are from the valence-band top, and states are counted down to −17 eV. A shell may have gaps between its marks, so its centre is a mean and needn't be a level. Weight in a distant band can pull a mark far out, and the centre too.", "The shares of the highest filled and the lowest empty state are means over any states that are degenerate with them. Those within 0.3 eV can differ, since a flatter band nearby can outweigh that state.", "The rest of the states lies in shells that aren't named, such as most elements' outer s, or in no orbital, as between the atoms. Most metals' empty p shells aren't projected on, so their neighbours' counts and shares take in part of that weight.", "The d shell of Er is wide enough to take in part of the neighbours' states, so its weight in the filled states can be too high.", "These states are calculated without spin–orbit coupling, which would split Se 4p.", "The remaining notes are on the crystal's structure and ground state.", "Er is calculated as trivalent, with its 4f electrons held in the core, so their moment and levels are left out. Its PAW file is pslibrary's, regenerated with an added f projector that was set by agreement with VASP.", "The gap in r²SCAN is usually too narrow, but the 4f levels that are left out, above all Pr's and Tb's, can really lie inside a wide gap, and make the real one narrower still."], "caution": "The crystal's structure or ground state is in some doubt; see the notes after the results.", "values": {"filled_shells": {"Er 5d": {"electrons_per_atom": 1.8, "centre_eV": null, "lower_mark_eV": null, "upper_mark_eV": -1.2}, "Se 4p": {"electrons_per_atom": 4.9, "centre_eV": -1.93, "lower_mark_eV": -3.3, "upper_mark_eV": -0.7}}, "shares_within_0.3_eV_of_the_valence_band_top_percent": {"Se 4p": 96, "Er 5d": 2, "the rest": 2}, "shares_within_0.3_eV_of_the_conduction_band_bottom_percent": {"Er 5d": 82, "Se 4p": 9, "the rest": 9}, "shares_of_the_highest_filled_state_percent": {"Se 4p": 98, "the rest": 2}, "shares_of_the_lowest_empty_state_percent": {"Er 5d": 84, "Se 4p": 8, "the rest": 9}}, "structure": {"cell": {"a": 4.019, "c": 19.422}, "sites": [["Li", "3a", 0, 0, 0], ["Er", "3b", 0, 0, 0.5], ["Se", "6c", 0, 0, 0.2498]], "relaxed_in": "r²SCAN", "starting_structure": "a calculated one from the Materials Project"}, "ground_state": {"method": "r²SCAN", "program": "our DFT code", "energy_above_hull_meV_per_atom": 0, "magnetic_order_without_4f_moments": "none"}, "notes_on_the_results": {"notes": ["Part of Er 5d lies far down, among the s bands, which pull its lower mark down to −11.5 eV, and can pull its centre too, which comes out at −3.14 eV, so neither is given as a value.", "The remaining notes are on the crystal's structure and ground state.", "Learned potentials relaxed some other structures of this formula and put them higher, and DFT didn't calculate them, so one may still be lower."]}, "run_times": {"this_property": ["Our DFT code, r²SCAN single point with density of states (4 atoms, 8×8×8 k-mesh, 16×16×16 k-mesh for the density of states): 22 s on 4 vCPUs (AMD EPYC)."]}}